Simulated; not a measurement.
{"formula": "YAlSe3", "space_group": "Pm", "property": "infrared spectrum", "method": {"name": "r²SCAN+rVV10, from the harmonic vibrations at Γ and the Born charges, with the response to a field in r²SCAN", "program": "dft", "known_error": "In our tests of r²SCAN on 200 measured infrared and Raman lines of 41 crystals, half of the frequencies were within 1.6% and nine in ten within 7%, soft ones worst, but no intensity was compared with a measurement."}, "notes": ["By symmetry, the optical modes are 18A′ + 9A″, seen in both Raman and infrared spectra.", "Only a few kinds of bond are examined in naming a mode's motion, so it may also stretch others.", "The lines are at their harmonic, transverse frequencies. Stability away from Γ wasn't calculated. Intensities are areas, averaged over directions and for a mole of the formula as it's written. A relative one has the largest as 100. Brackets give the direction of the field that is absorbed. Only the main shares of the kinetic energy are given.", "The remaining notes are on the crystal's structure and ground state.", "The gap in r²SCAN+rVV10 is typically 20 to 30% too narrow, by our tests."], "values": {"infrared_active_lines": 27, "strongest_line_cm-1": 170, "its_intensity_km_per_mol": 352, "total_intensity_km_per_mol": 1535, "highest_polar_longitudinal_frequency_cm-1": 426, "lines": [{"frequency_cm-1": 33, "symmetry": "A′ (⊥ b)", "relative_intensity": 4, "raman_active": true, "kinetic_energy": "Se 73%, Y 22%"}, {"frequency_cm-1": 50, "symmetry": "A′ (⊥ b)", "relative_intensity": 0, "raman_active": true, "kinetic_energy": "Se 61%, Y 29%"}, {"frequency_cm-1": 61, "symmetry": "A″ (∥ b)", "relative_intensity": 0, "raman_active": true, "kinetic_energy": "Se 65%, Y 25%"}, {"frequency_cm-1": 68, "symmetry": "A′ (⊥ b)", "relative_intensity": 1, "raman_active": true, "kinetic_energy": "Se 76%, Y 17%"}, {"frequency_cm-1": 85, "symmetry": "A′ (⊥ b)", "relative_intensity": 4, "raman_active": true, "kinetic_energy": "Se 75%, Y 18%"}, {"frequency_cm-1": 92, "symmetry": "A″ (∥ b)", "relative_intensity": 0, "raman_active": true, "kinetic_energy": "Se 65%, Y 20%, Al 15%"}, {"frequency_cm-1": 94, "symmetry": "A″ (∥ b)", "relative_intensity": 0, "raman_active": true, "kinetic_energy": "Se 78%"}, {"frequency_cm-1": 110, "symmetry": "A″ (∥ b)", "relative_intensity": 0, "raman_active": true, "kinetic_energy": "Se 91%"}, {"frequency_cm-1": 117, "symmetry": "A′ (⊥ b)", "relative_intensity": 0, "raman_active": true, "kinetic_energy": "Se 90%"}, {"frequency_cm-1": 129, "symmetry": "A′ (⊥ b)", "relative_intensity": 0, "raman_active": true, "kinetic_energy": "Se 88%"}, {"frequency_cm-1": 140, "symmetry": "A″ (∥ b)", "relative_intensity": 0, "raman_active": true, "kinetic_energy": "Se 97%"}, {"frequency_cm-1": 143, "symmetry": "A′ (⊥ b)", "relative_intensity": 6, "raman_active": true, "kinetic_energy": "Se 67%, Y 29%"}, {"frequency_cm-1": 151, "symmetry": "A′ (⊥ b)", "relative_intensity": 10, "raman_active": true, "kinetic_energy": "Se 55%, Y 42%"}, {"frequency_cm-1": 163, "symmetry": "A″ (∥ b)", "relative_intensity": 2, "raman_active": true, "kinetic_energy": "Y 54%, Se 46%"}, {"frequency_cm-1": 170, "symmetry": "A″ (∥ b)", "relative_intensity": 100, "raman_active": true, "kinetic_energy": "Y 56%, Se 44%"}, {"frequency_cm-1": 172, "symmetry": "A′ (⊥ b)", "relative_intensity": 9, "raman_active": true, "kinetic_energy": "Se 76%, Y 20%"}, {"frequency_cm-1": 183, "symmetry": "A′ (⊥ b)", "relative_intensity": 22, "raman_active": true, "kinetic_energy": "Se 68%, Y 32%"}, {"frequency_cm-1": 195, "symmetry": "A′ (⊥ b)", "relative_intensity": 3, "raman_active": true, "kinetic_energy": "Se 96%"}, {"frequency_cm-1": 197, "symmetry": "A′ (⊥ b)", "relative_intensity": 22, "raman_active": true, "kinetic_energy": "Se 62%, Y 36%"}, {"frequency_cm-1": 209, "symmetry": "A′ (⊥ b)", "relative_intensity": 40, "raman_active": true, "kinetic_energy": "Se 75%, Y 23%"}, {"frequency_cm-1": 226, "symmetry": "A′ (⊥ b)", "relative_intensity": 8, "raman_active": true, "kinetic_energy": "Y 59%, Se 38%"}, {"frequency_cm-1": 311, "symmetry": "A″ (∥ b)", "relative_intensity": 54, "raman_active": true, "kinetic_energy": "Al 78%, Se 22%", "motion": "stretches Al–Se"}, {"frequency_cm-1": 317, "symmetry": "A″ (∥ b)", "relative_intensity": 39, "raman_active": true, "kinetic_energy": "Al 76%, Se 24%", "motion": "stretches Al–Se"}, {"frequency_cm-1": 349, "symmetry": "A′ (⊥ b)", "relative_intensity": 61, "raman_active": true, "kinetic_energy": "Al 78%, Se 19%", "motion": "stretches Al–Se"}, {"frequency_cm-1": 366, "symmetry": "A′ (⊥ b)", "relative_intensity": 9, "raman_active": true, "kinetic_energy": "Al 80%, Se 17%", "motion": "stretches Al–Se"}, {"frequency_cm-1": 387, "symmetry": "A′ (⊥ b)", "relative_intensity": 21, "raman_active": true, "kinetic_energy": "Al 85%", "motion": "stretches Al–Se"}, {"frequency_cm-1": 419, "symmetry": "A′ (⊥ b)", "relative_intensity": 18, "raman_active": true, "kinetic_energy": "Al 82%, Se 17%", "motion": "stretches Al–Se"}]}, "structure": {"cell": {"a": 7.256, "b": 3.887, "c": 10.224, "beta": 105.87}, "sites": [["Y", "1a", 0, 0, 0], ["Y", "1a", 0.0009, 0, 0.3758], ["Al", "1b", 0.2121, 0.5, 0.6527], ["Al", "1b", 0.5685, 0.5, 0.0159], ["Se", "1a", 0.3619, 0, 0.5849], ["Se", "1a", 0.6326, 0, 0.1611], ["Se", "1b", 0.127, 0.5, 0.2147], ["Se", "1b", 0.2325, 0.5, 0.8936], ["Se", "1b", 0.7407, 0.5, 0.8547], ["Se", "1b", 0.8812, 0.5, 0.5307]], "relaxed_in": "r²SCAN+rVV10", "starting_structure": "a calculated one from the Alexandria database"}, "ground_state": {"method": "r²SCAN+rVV10", "program": "dft", "energy_above_hull_meV_per_atom": 25, "magnetic_order": "none"}, "notes_on_the_results": {"notes": ["The Born charges, as means over directions and each element's atoms, are 3.43 for Y, 2.31 for Al and −1.92 for Se. A line's dipole needn't follow from the mean Born charges, since their principal values run from 1.74 to 4.70 for Y, from 1.16 to 3.03 for Al and from −3.46 to −0.72 for Se."]}, "run_times": {"this_property": ["r²SCAN+rVV10 finite-difference Γ-point phonons with their ground state (10 atoms, 60 k-points): 9 s on one H100 GPU.", "r²SCAN DFPT permittivity and Born charges with their ground state (10 atoms, 60 k-points, further k-points of its own for the field's response): 5 s on one H100 GPU.", "Together these used 14 s of an H100."]}}